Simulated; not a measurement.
{"formula": "AgSe6I2", "space_group": "P-1", "property": "orbital make-up of the electronic states", "method": {"name": "r²SCAN+rVV10, with Löwdin's projections of the states", "program": "our DFT code", "known_error": "In our tests on 61 crystals, our DFT code and VASP agreed within 0.05 eV on a centre and 1 point on a share nine times in ten, but another choice of orbitals often changes a share by 10 to 60% of itself, and typically moves a centre by 0.1 eV, or by 0.3 for an early metal's d and 0.7 for a metal's p."}, "notes": ["Our DFT code projects the states on free atoms' orbitals, made orthogonal by Löwdin's method, and our own script averages over energy, so counts and shares are approximate.", "A shell's centre is the mean energy of the middle 80% of its filled states, over all its element's atoms, and its marks are the means around their 10% and 90% points. Its count includes its share of the bonds, so a formally empty shell has one too.", "Energies are from the Fermi level, and states are counted down to −12 eV, or −17 for Se 4p and I 5p. A shell may have gaps between its marks, so its centre is a mean and needn't be a level. Weight in a distant band can pull a mark far out, and the centre too.", "Densities of states are of both spins, and are converged to about 5%, except beside narrow peaks and in dips. Those at the Fermi level are averaged over about 0.1 eV, so beside a steep edge they take in its tail.", "The rest of the states lies in shells that aren't named, such as most elements' outer s, or in no orbital, as between the atoms. Most metals' empty p shells aren't projected on, so their neighbours' counts and shares take in part of that weight.", "These states are calculated without spin–orbit coupling, which would split I 5p and Se 4p."], "values": {"filled_shells": {"Ag 4d": {"electrons_per_atom": 9.7, "centre_eV": -3.91, "lower_mark_eV": -4.9, "upper_mark_eV": -2.5}, "Se 4p": {"electrons_per_atom": 4.0, "centre_eV": null, "lower_mark_eV": null, "upper_mark_eV": -0.7}, "I 5p": {"electrons_per_atom": 5.4, "centre_eV": -1.86, "lower_mark_eV": -4.3, "upper_mark_eV": -0.6}}, "states_at_the_fermi_level_per_eV_per_atom": 0.53, "mean_states_per_eV_per_atom_in_ranges_from_the_fermi_level": {"−1.5 to 0 eV": 0.9, "−0.3 to 0 eV": 0.51, "0 to 0.3 eV": 0.35, "0 to 1.5 eV": 0.079}, "shares_at_the_fermi_level_percent": {"Se 4p": 49, "I 5p": 33, "Ag 4d": 15, "the rest": 3}, "states_at_the_fermi_level_per_eV_per_atom_of_its_element": {"Ag 4d": 0.73, "Se 4p": 0.38, "I 5p": 0.79}}, "structure": {"cell": {"a": 4.32, "b": 7.938, "c": 8.301, "alpha": 113.63, "beta": 90.29, "gamma": 95.68}, "sites": [["Ag", "1a", 0, 0, 0], ["Se", "2i", 0.1034, 0.4826, 0.7565], ["Se", "2i", 0.137, 0.7739, 0.4879], ["Se", "2i", 0.1538, 0.2881, 0.2951], ["I", "2i", 0.4698, 0.1735, 0.8605]], "relaxed_in": "r²SCAN+rVV10", "starting_structure": "a calculated one from the Alexandria database"}, "ground_state": {"method": "r²SCAN+rVV10", "program": "our DFT code", "energy_above_hull_meV_per_atom": 28, "magnetic_order": "none"}, "notes_on_the_results": {"notes": ["Part of Se 4p lies far down, among the s bands, which pull its lower mark down to −7.3 eV, and can pull its centre too, which comes out at −3.29 eV, so neither is given as a value.", "Within 1.5 eV of the Fermi level the density of states, per eV and atom and averaged over about 0.1 eV, is highest (1.31) at −1.30 eV. It stays above half of that from −2.18 to −0.43 eV, which reaches beyond those 1.5 eV. Unaveraged, it is under 0.002, as in a gap or a very light band, from about +0.37 to +1.37 eV."]}, "run_times": {"this_property": ["Our DFT code, r²SCAN+rVV10 single point with density of states (9 atoms, 200 k-points, 1,215-point k-mesh for the density of states): 1.8 min on 16 vCPUs (Intel Xeon)."]}}